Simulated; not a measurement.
{"material": "amorphous C₆₇Si₃₃ at 2.208 g/cm³", "family": "covalent amorphous films", "design": {"base": "C", "second": "Si", "second_percent": 33, "third": null, "third_percent": 0, "fourth": null, "fourth_percent": 0, "packing": 80}, "nominal_atomic_percent": {"C": 67.0, "Si": 33.0}, "method": "One cell of this glass, which learned potentials quenched from the melt and DFT then relaxed. One cell's values scatter about the glass's. Springs hindered gas molecules from forming while it was hot, and where there is Si they also hinder any O from bonding to C or H. The density is an input. So fast a quench leaves far more dangling bonds than a real film has, and the composition may really crystallise or unmix. VASP then calculated the cells in r²SCAN+rVV10 at one k-point, without spin. A learned potential proposes how the ions follow a strain or a field, and directions in which it slides are pinned. That can leave one cell's modulus a fifth too high. The moduli are Voigt's averages, an upper bound. Neighbours are counted within 0.4 Å of the sum of their covalent radii but not across four-membered rings, and their means are over the atoms other than hydrogen. The mean bond length averages each kind of bond's median, and leaves out bonds to hydrogen. The formation energy is from the elements' crystals and molecules, with no correction. The electrons' responses are plain r²SCAN's. The spectrum is of independent electrons on a finer mesh, with the empty bands raised by HSE06's shift. The index is at 633 nm, from ε∞ in a finite field, with that spectrum's dispersion.", "check_against_measurements": {"summary": "Against measurements on deposited films, at their measured densities, this method's mean error, and its root-mean-square error in a change, were: Young's modulus 15% high and 31% (9 cases, and 4 with no value); index 31% high and 76% (10 cases, and 7 with no value); dielectric constant κ 4% low and 23% (13 cases, and 1 with no value). Over amorphous materials of all sorts, they were 1% high and 2% for 50 bond lengths, and 1% high and 13% for 53 coordination numbers. The index did no better than predicting no change. No formation energy or thermal conductivity was compared.", "properties": {"Young's modulus": {"bar": "missed, with an error in a change of 31%, against a bar of 22% and 143% for predicting no change", "least_change_taken_as_resolved": "37%"}, "dielectric constant κ": {"bar": "missed, with an error in a change of 23%, against a bar of 15% and 40% for predicting no change", "least_change_taken_as_resolved": "27%"}, "mean bond length": {"bar": "missed, with an error in a change of 2.7% among films, against a bar of 2% and 22% for predicting no change", "least_change_taken_as_resolved": "4%"}, "mean coordination number": {"bar": "missed, with an error in a change of 13% (15% among films), against a bar of 10% and 69% for predicting no change", "least_change_taken_as_resolved": "17%"}}, "failed": {"refractive index": "an error in a change of 76%, against a bar of 3.5% and 18% for predicting no change"}}, "atoms_in_the_cell": {"C": 67, "Si": 33}, "density_g_per_cm3": 2.208, "youngs_modulus_gpa": 165.102, "mean_coordination": 3.4, "mean_bond_length_angstrom": 1.797, "formation_energy_ev_per_atom": 0.51, "pressure_gpa": -5.574, "bulk_modulus_gpa": 96.475, "shear_modulus_gpa": 67.956, "failures": [], "structure_from_the_learned_potential": {"cubic_cell_side_angstrom": 10.92, "positions_angstrom": {"C": [[1.569, 1.364, 10.323], [9.417, 5.794, 5.82], [7.729, 3.661, 6.699], [8.311, 1.829, 0.472], [6.296, 7.679, 6.922], [2.872, 9.677, 1.799], [5.358, 7.039, 7.82], [6.981, 1.785, 8.293], [10.098, 0.377, 6.824], [1.179, 7.042, 3.763], [6.286, 0.947, 3.544], [6.157, 0.252, 6.137], [10.254, 6.858, 5.376], [7.8, 3.993, 5.299], [3.362, 7.056, 4.76], [7.225, 3.253, 4.221], [9.899, 0.61, 5.532], [5.473, 3.205, 10.613], [9.69, 8.452, 7.227], [9.001, 2.649, 1.583], [9.335, 10.682, 1.592], [9.493, 0.541, 4.223], [5.764, 6.297, 8.914], [10.569, 7.976, 6.276], [10.179, 5.945, 1.563], [4.029, 9.043, 1.614], [4.306, 7.351, 5.785], [7.636, 6.806, 0.175], [1.754, 7.215, 10.71], [1.473, 2.952, 2.114], [0.071, 4.068, 9.26], [8.565, 4.359, 7.634], [4.95, 5.353, 9.615], [10.795, 10.332, 9.772], [2.192, 7.374, 9.442], [3.18, 3.729, 9.81], [9.75, 4.167, 9.863], [9.545, 5.274, 7.137], [5.045, 8.264, 1.352], [5.665, 0.135, 0.126], [3.645, 4.927, 9.251], [5.665, 7.814, 5.657], [3.781, 1.545, 1.986], [10.748, 6.731, 4.023], [9.979, 5.944, 3.063], [3.982, 7.095, 7.227], [0.731, 0.395, 10.008], [6.864, 7.924, 3.348], [7.826, 8.586, 2.358], [2.043, 7.441, 4.849], [8.482, 10.465, 3.903], [6.639, 2.001, 4.489], [1.876, 6.776, 2.482], [7.877, 9.821, 8.678], [8.526, 9.869, 2.641], [6.612, 1.626, 5.876], [7.066, 2.408, 7.017], [8.432, 4.298, 9.16], [8.665, 5.055, 4.89], [4.119, 2.824, 10.331], [8.934, 5.16, 3.516], [8.442, 0.458, 0.54], [5.672, 4.595, 10.604], [0.99, 1.678, 2.418], [4.479, 0.133, 10.367], [6.388, 8.494, 4.511], [0.967, 3.88, 1.065]], "Si": [[1.413, 3.247, 10.206], [3.293, 2.626, 5.267], [10.011, 4.096, 0.824], [6.764, 10.318, 4.611], [10.091, 1.245, 2.55], [9.712, 10.075, 8.201], [2.911, 8.579, 8.138], [6.744, 5.351, 1.014], [2.295, 10.745, 5.137], [4.213, 0.607, 6.343], [6.773, 8.415, 0.686], [3.514, 6.04, 3.176], [1.43, 8.643, 6.12], [1.624, 8.421, 1.267], [0.758, 1.223, 6.238], [9.101, 7.449, 1.084], [3.205, 3.186, 2.928], [1.306, 3.382, 6.095], [7.904, 3.882, 2.589], [6.558, 10.914, 7.936], [2.467, 0.412, 2.772], [2.584, 6.017, 8.175], [5.572, 6.767, 2.435], [7.951, 8.053, 7.811], [7.316, 10.278, 10.457], [7.603, 6.238, 9.336], [1.102, 5.85, 1.079], [0.412, 4.889, 7.659], [3.312, 1.331, 0.13], [7.286, 2.68, 9.89], [5.525, 0.977, 1.909], [10.413, 9.426, 0.562], [4.349, 10.492, 8.57]]}}, "structure_relaxed_by_dft": {"cubic_cell_side_angstrom": 10.92, "positions_angstrom": {"C": [[1.568, 1.363, 10.371], [9.395, 5.778, 5.803], [7.708, 3.654, 6.674], [8.339, 1.844, 0.453], [6.293, 7.655, 6.927], [2.878, 9.672, 1.798], [5.331, 7.032, 7.827], [6.972, 1.78, 8.3], [10.173, 0.372, 6.823], [1.158, 7.076, 3.78], [6.257, 0.885, 3.56], [6.146, 0.243, 6.156], [10.207, 6.854, 5.352], [7.788, 3.971, 5.272], [3.363, 7.095, 4.733], [7.225, 3.22, 4.188], [10.066, 0.712, 5.509], [5.481, 3.206, 10.573], [9.666, 8.448, 7.207], [9.018, 2.66, 1.586], [9.328, 10.691, 1.588], [9.501, 0.562, 4.217], [5.73, 6.311, 8.944], [10.552, 7.955, 6.277], [10.159, 5.949, 1.534], [4.036, 9.053, 1.595], [4.299, 7.34, 5.766], [7.624, 6.808, 0.169], [1.729, 7.191, 10.704], [1.473, 2.91, 2.134], [0.063, 4.049, 9.26], [8.542, 4.367, 7.619], [4.914, 5.356, 9.637], [10.807, 10.324, 9.784], [2.152, 7.349, 9.424], [3.161, 3.712, 9.829], [9.739, 4.174, 9.87], [9.522, 5.274, 7.132], [5.06, 8.269, 1.339], [5.687, 0.137, 0.112], [3.627, 4.91, 9.248], [5.685, 7.764, 5.654], [3.783, 1.545, 2.003], [10.7, 6.754, 4.0], [9.953, 5.956, 3.044], [3.956, 7.121, 7.232], [0.751, 0.385, 10.03], [6.85, 7.944, 3.33], [7.791, 8.645, 2.329], [2.011, 7.425, 4.865], [8.518, 10.489, 3.946], [6.643, 1.963, 4.474], [1.843, 6.836, 2.473], [7.897, 9.825, 8.67], [8.492, 9.914, 2.638], [6.624, 1.617, 5.873], [7.056, 2.409, 7.002], [8.406, 4.303, 9.157], [8.649, 5.039, 4.867], [4.123, 2.815, 10.306], [8.911, 5.157, 3.49], [8.458, 0.475, 0.511], [5.653, 4.601, 10.63], [0.996, 1.622, 2.394], [4.491, 0.116, 10.371], [6.411, 8.469, 4.524], [0.963, 3.88, 1.11]], "Si": [[1.396, 3.252, 10.268], [3.456, 2.754, 5.359], [10.006, 4.111, 0.829], [6.793, 10.296, 4.661], [10.084, 1.264, 2.527], [9.738, 10.084, 8.179], [2.886, 8.567, 8.148], [6.732, 5.361, 1.035], [2.338, 10.711, 5.188], [4.209, 0.565, 6.363], [6.775, 8.425, 0.638], [3.493, 6.081, 3.16], [1.413, 8.634, 6.139], [1.625, 8.401, 1.258], [0.808, 1.256, 6.213], [9.105, 7.453, 1.056], [3.199, 3.157, 2.999], [1.297, 3.465, 5.874], [7.892, 3.861, 2.572], [6.569, 10.91, 7.945], [2.489, 0.382, 2.823], [2.576, 5.984, 8.168], [5.558, 6.786, 2.452], [7.938, 8.057, 7.829], [7.341, 10.292, 10.429], [7.577, 6.224, 9.323], [1.103, 5.83, 1.093], [0.386, 4.844, 7.619], [3.332, 1.322, 0.128], [7.299, 2.686, 9.885], [5.522, 0.953, 1.908], [10.416, 9.448, 0.573], [4.346, 10.457, 8.574]]}}, "run_times": ["melt and quenches on learned NEPs in LAMMPS, and an anneal on PET-MAD-S 1.6, 6 runs (100 atoms): 5,055 to 5,920 s each on 4 vCPUs (AMD EPYC).", "r²SCAN+rVV10 relaxation in VASP, 5 runs (100 atoms): 362 to 1,998 s each on 16 vCPUs (AMD EPYC, Intel Xeon).", "a step, with no result, 3 runs: 46 to 87 s each on 16 vCPUs (AMD EPYC).", "r²SCAN+rVV10 elastic constants in VASP, 4 runs (100 atoms): 664 to 1,241 s each on 16 vCPUs (AMD EPYC, Intel Xeon).", "HSE06 levels in VASP, 3 runs (100 atoms): 86 to 100 s each on 16 vCPUs (AMD EPYC).", "r²SCAN optical spectrum in VASP, 3 runs (100 atoms): 369 to 621 s each on 16 vCPUs (AMD EPYC, Intel Xeon)."]}